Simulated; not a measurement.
{"formula": "CdIn2O4", "space_group": "Fd-3m", "property": "the gap and the moments in a hybrid functional", "method": {"name": "a hybrid functional, starting from the crystal as relaxed in r²SCAN", "program": "dft", "settings": {"hybrid": "r2SCAN0"}, "run_in": "r²SCAN0", "as_run": ["The DFT code calculated the crystal as relaxed in r²SCAN, with no atom moved, in r²SCAN0, which has 25% exact exchange at every range, with the rest of exchange and correlation from r²SCAN."], "in_general": "Bands and any moments are made self-consistent in the hybrid from the ground state's magnetic order, with atoms held and without spin–orbit coupling. The less a crystal screens, the more exact exchange it needs. In our tests against 125 nonmagnetic solids' measured gaps, HSE06 was mostly nearer where PBE0 gave under 5 eV, which averaged 0.5 too wide. PBE0 was nearer above. Beyond 6.5 eV both fell short. The DFT code gives the levels and the moments, and our own scripts find the band edges among them.", "caveats": ["It is calculated as a normal spinel, with all the Cd on the tetrahedral sites. Real samples can be partly inverted."]}, "notes": ["The DFT code calculated the crystal as relaxed in r²SCAN, with no atom moved, in r²SCAN0, which has 25% exact exchange at every range, with the rest of exchange and correlation from r²SCAN."], "structure": {"origin_choice": 2, "cell": {"a": 9.201}, "sites": [["Cd", "8a", 0.125, 0.125, 0.125], ["In", "16d", 0.5, 0.5, 0.5], ["O", "32e", 0.2631, 0.2631, 0.2631]], "relaxed_in": "r²SCAN", "starting_structure": "a measured one from the Crystallography Open Database"}, "values": {"band_gap_by_r²SCAN0_in_eV": 3.57}, "notes_on_the_results": {"notes": ["Band gap (r²SCAN0): 3.57 eV, indirect, from L to Γ. The least direct gap is 3.65 eV, at Γ. r²SCAN's own gap is 1.57 eV, and its least direct gap is 1.63 eV."]}, "run_times": {"this_calculation": ["r²SCAN0 single point (14 atoms, 4×4×4 k-mesh): 18 s on 16 vCPUs (AMD EPYC)."]}}